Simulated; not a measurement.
{"formula": "C8H8Cl2CoN4", "space_group": "I4_122", "property": "electric field gradients and quadrupole couplings", "method": {"name": "r²SCAN+rVV10", "program": "dft", "known_error": "In our tests on 74 crystals, none a known magnet or with a U, 83 quadrupole couplings lay typically 10% from the measured ones, but small ones can be far off, and in four salts with nearly degenerate d orbitals Fe's Mössbauer splittings were mostly 1.6 to 3 times too large."}, "notes": ["The gradients are for atoms at rest. Vzz is the tensor's principal value of largest size. A coupling is the size of eQVzz/h, for the isotope's tabulated quadrupole moment Q (Stone, IAEA, INDC(NDS)-0833, 2021). A site's number counts its element's sites in the structure's order.", "The gradients are those of the magnetic state, whose order, uneven filling of the orbitals or slight distortion can give a site a gradient or an asymmetry that the structure's symmetry forbids. Where it makes a site's atoms differ, the largest is given. An NQR line leaves out the hyperfine field of that order, which would split it.", "Our tests had no ²H, and no ¹⁴N in a molecule. Where water or a CH₃, NH₃ or NH₄ group turns, a measured coupling is an average, and can be far smaller.", "The remaining notes are on the crystal's structure and ground state.", "Without a U, the gap in r²SCAN+rVV10 of a compound with moments on an open d shell can be several times too narrow.", "r²SCAN+rVV10 can choose the wrong magnetic order, or give one to a crystal that really has none."], "caution": "Some of these results are doubtful; see the notes after them.", "structure": {"cell": {"a": 7.295, "c": 19.669}, "sites": [["Co", "4a", 0, 0, 0], ["C", "8f", 0.0616, 0.25, 0.125], ["C", "8f", 0.4284, 0.25, 0.125], ["C", "16g", 0.1646, 0.1704, 0.3242], ["N", "16g", 0.146, 0.1598, 0.075], ["H", "8f", 0.5764, 0.25, 0.125], ["H", "8f", 0.9134, 0.25, 0.125], ["H", "16g", 0.0971, 0.1044, 0.2818], ["Cl", "8e", 0.233, 0.767, 0]], "relaxed_in": "r²SCAN+rVV10", "starting_structure": "a measured one from the Crystallography Open Database"}, "values": {"sites": {"Co": {"Vzz_1e21_V_per_m2": -12.7, "asymmetry": 0.3, "isotope": "59Co", "quadrupole_coupling_size_MHz": 129, "highest_NQR_line_MHz": 27.3}, "C1": {"Vzz_1e21_V_per_m2": 3.32, "asymmetry": 0.95}, "C2": {"Vzz_1e21_V_per_m2": 3.3, "asymmetry": 0.12}, "C3": {"Vzz_1e21_V_per_m2": 4.03, "asymmetry": 0.68}, "N": {"Vzz_1e21_V_per_m2": -7.05, "asymmetry": 0.22, "isotope": "14N", "quadrupole_coupling_size_MHz": 3.48, "highest_NQR_line_MHz": 2.81}, "H1": {"Vzz_1e21_V_per_m2": 2.87, "asymmetry": 0.05, "isotope": "2H", "quadrupole_coupling_size_MHz": 0.198, "highest_NQR_line_MHz": 0.151}, "H2": {"Vzz_1e21_V_per_m2": 2.75, "asymmetry": 0.08, "isotope": "2H", "quadrupole_coupling_size_MHz": 0.19, "highest_NQR_line_MHz": 0.147}, "H3": {"Vzz_1e21_V_per_m2": 2.8, "asymmetry": 0.06, "isotope": "2H", "quadrupole_coupling_size_MHz": 0.193, "highest_NQR_line_MHz": 0.148}, "Cl": {"Vzz_1e21_V_per_m2": 6.84, "asymmetry": 0.31, "Vzz_axis": "at right angles to c (towards a neighbouring Co)", "isotope": "35Cl", "quadrupole_coupling_size_MHz": 13.5, "highest_NQR_line_MHz": 6.87}}}, "ground_state": {"method": "r²SCAN+rVV10", "program": "dft", "energy_above_hull_meV_per_atom": 223, "magnetic_order": "antiferromagnetic"}, "notes_on_the_results": {"notes": ["By Löwdin's projections, Cl's p orbital along the axis of Vzz holds 1.83 electrons, and the two across it 1.93 each on average. These counts move charge from anions to cations, so they compare only between sites with like neighbours, and to about 0.03 electron. In our tests an imbalance of under 0.2 electron followed the gradient poorly.", "Where the asymmetry is near 1, Vzz's sign and axis say little."]}, "run_times": {"this_property": ["r²SCAN+rVV10 single point with electric field gradients (46 atoms, 75 k-points, spin-polarised): 55 s on 16 vCPUs (AMD EPYC).", "r²SCAN+rVV10 single point (46 atoms, 75 k-points, spin-polarised): 74 s on 16 vCPUs (AMD EPYC).", "Together these used 34 vCPU-minutes."]}}